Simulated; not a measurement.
{"film": "amorphous Ga–Zn oxide (Ga:Zn = 1:1)", "defect": "an oxygen vacancy", "method": "Plane-wave PAW DFT in VASP 6.6.1, with the potentials In_d, Ga_d_GW, Zn, O and H, at 450 eV, in a periodic amorphous cell of about 72 metal atoms, made self-consistent at the one k-point (¼, ¼, ¼). Each run begins with a rough one in PBEsol, which in a charged cell gives a BRMIX warning, as it starts from neutral atoms. Every run is a single point at a structure that r²SCAN relaxed in our DFT code, in a cell that a learned potential had quenched. A defect's structure is a minimum from a search about one site. It needn't be the lowest there, nor its charge the stable one. The cell has one defect for about 100 O, and a uniform background cancels any charge. Its O are matched to the perfect film's by the least movement, which also names any vacant site, and a distance from the defect is from the nearest of that site and its H. r²SCAN and LAK are meta-GGAs, and HSE06 is a screened hybrid. A hyperfine coupling, as ESR or ENDOR sees it, is between the cell's one unpaired electron and a nucleus, with the atoms at rest, scalar relativity and no spin–orbit coupling. It has an isotropic (Fermi contact) part and a dipolar one, and its principal values include both. The core's polarisation is included for O, and left out for the metals. The nuclear g-factors are 5.586 for ¹H, −0.758 for ¹⁷O, 1.231 for ¹¹⁵In, 1.344 for ⁶⁹Ga and 0.350 for ⁶⁷Zn, from PySCF's table. An atom's spin is that within its own sphere, so the atoms' spins add up to less than one, and H's small sphere holds only about 37% of a neutral H atom's. The spread is the share of the atoms over which the spin lies, by the participation ratio of their spins' sizes. The pattern's standard deviation is that in field of all the ESR lines together, resolved splittings included, from the couplings of all the cell's In, Ga and H, taken as those isotopes, over all directions, at a g of 2 and in a much greater field. It isn't one line's width, and where one nucleus gives most of it, ESR may see separate lines. In, Ga and Zn count as bonded to O within 2.65, 2.35 and 2.5 Å, and to H within 2.45, 2.2 and 2.25, and H to O within 1.3.", "film's_making": "The film is modelled by 8 cubic, periodic and stoichiometric cells of 162 atoms, with no surface and no hydrogen of their own. A learned potential cooled each from a melt, at 10 K/ps from 1,900 to 700 K, at no pressure. r²SCAN relaxed the cells to zero pressure, though a cube keeps a shear stress of about 1 GPa, and aged them: it put a vacancy (neutral, and +2) or a proton at each O, or a hydride beside each metal atom, relaxed, undid that and relaxed again, and kept any form that was over 0.04 eV lower with no O–O or metal–metal bond. A wider search can still find lower ones. A sputtered or ALD film isn't made so, and its structure may differ.", "known_errors": "Such a form is almost never the stable one, and many sites have none. Of about 2,100, 99% lay over the mean of the two neighbouring charges in HSE06, and a neutral H atom by 1.7 to 3.2 eV. In eight small radicals in r²SCAN, each element's largest principal values were on average within 3% of those of PySCF with all electrons. In another, whose spin lies in a p orbital of O, r²SCAN's isotropic part there was 50% too large, and HSE06's 4%. At a Zn with spin in its d shell, the core's term that is left out can exceed the isotropic coupling. In six defects' cells in r²SCAN, four k-points moved the largest isotropic coupling by at most 3%, though in three the gap closed, so a larger cell, which wasn't tried, might not hold the electron so. LAK's and HSE06's values are at r²SCAN's structure, and would differ at their own. No second code has repeated a film.", "lab_check": "Against the largest principal values at ten nuclei, of interstitial Zn in ZnSe, H in CaF₂, muonium in MgO and the radicals ZnH, GaO and InO, HSE06's median miss was 5%, with eight within 30%, which passes our bars of 15% and three quarters. r²SCAN's was 5%, and LAK's 6%. But the only Ga and In among them, in GaO and InO, were 46 and 68% too small in HSE06, 30 and 44% in r²SCAN, and 10 and 12% in LAK. We found no measured coupling of a vacancy, or in a film.", "series": "Hyperfine couplings: oxygen vacancies in amorphous Ga–Zn oxide (Ga:Zn = 1:1)", "cell": {"name": "cell 5, site 101, from a later search", "atoms_with_no_defect": "Ga36 Zn36 O90", "side_Å": 12.7, "film's_density_g/cm³": 5.17}, "charge": "+1", "metals_about_the_vacant_site_in_the_perfect_film": "Ga2Zn", "atoms_within_4_Å_of_the_defect_or_described_below,_by_their_numbers_in_this_cell,_xyz_in_Å": "the vacant site: 0.00 0.00 0.00; Ga 26: 0.11 1.01 1.40; O 81: -1.38 -0.71 -2.06; O 119: -2.84 0.53 0.18; Ga 35: -2.32 0.82 -1.54; Zn 70: 0.44 -2.78 -0.93; Ga 23: 0.20 -0.53 -2.94; O 114: -0.76 0.43 2.94; O 156: -1.05 2.55 1.36; O 135: 1.77 1.62 1.97; O 93: 1.12 1.10 -2.68; O 96: 1.07 3.26 -0.36; O 131: 1.25 -1.95 -2.55; O 120: 1.64 -3.10 0.49; O 149: -1.65 2.49 -1.97; Ga 18: -2.81 1.96 1.32; Zn 63: 0.47 2.99 -2.12; O 129: -1.31 -3.55 -0.35; Zn 43: 2.72 2.63 0.50; Zn 71: 3.10 0.85 -2.29; Ga 11: 1.99 1.66 3.79; Zn 65: -1.49 1.99 4.01", "electrons": "one more than O²⁻, OH⁻, H⁻ and H₂ need", "spin's_spread": {"r²SCAN": 0.019, "LAK": 0.02, "HSE06": 0.017}, "atom_with_the_most_spin_in_its_sphere": {"r²SCAN": "Ga 26", "LAK": "Ga 26", "HSE06": "Ga 26"}, "nuclei,_which_are_any_H_and_the_atoms_with_the_most_spin_or_contact_density": [{"nucleus": "⁶⁹Ga of atom 26", "neighbours": "O at 1.86, 1.86 and 1.94 Å; nearest metal Ga at 3.07 Å", "from_the_defect_Å": 1.73, "in_the_perfect_film": "O at 1.82, 1.82, 1.84 and 1.89 Å; nearest metal Ga at 3.03 Å", "moved_from_there_Å": 0.12, "spin_in_s,_p_and_d": {"r²SCAN": "0.179 0.136 -0.002", "LAK": "0.179 0.129 -0.003", "HSE06": "0.186 0.138 0.002"}, "isotropic_coupling_MHz": {"r²SCAN": 3494, "LAK": 3565, "HSE06": 3600}, "principal_values_MHz": {"r²SCAN": [3412, 3413, 3657], "LAK": [3480, 3480, 3733], "HSE06": [3515, 3515, 3770]}}, {"nucleus": "¹⁷O of atom 135", "neighbours_(and_how_many_O_each_metal_has)": "Ga at 1.84 Å (4 O), Ga at 1.86 Å (3 O), Zn at 2.02 Å (4 O)", "from_the_defect_Å": 3.1, "in_the_perfect_film": "Ga at 1.82 Å (4 O), Ga at 1.85 Å (4 O), Zn at 2.05 Å (4 O)", "moved_from_there_Å": 0.06, "spin_in_s,_p_and_d": {"r²SCAN": "0.008 0.051 0.000", "LAK": "0.008 0.056 0.000", "HSE06": "0.009 0.050 0.000"}, "isotropic_coupling_MHz": {"r²SCAN": -74.6, "LAK": -75.8, "HSE06": -74.0}, "principal_values_MHz": {"r²SCAN": [-63.8, -64.2, -95.8], "LAK": [-65.2, -65.3, -96.8], "HSE06": [-63.3, -63.6, -95.2]}}, {"nucleus": "¹⁷O of atom 114", "neighbours_(and_how_many_O_each_metal_has)": "Ga at 1.80 Å (4 O), Ga at 1.86 Å (3 O), Zn at 2.03 Å (5 O)", "from_the_defect_Å": 3.07, "in_the_perfect_film": "Ga at 1.81 Å (4 O), Ga at 1.82 Å (4 O), Zn at 2.03 Å (5 O)", "moved_from_there_Å": 0.04, "spin_in_s,_p_and_d": {"r²SCAN": "0.006 0.044 0.000", "LAK": "0.006 0.049 0.000", "HSE06": "0.006 0.043 0.000"}, "isotropic_coupling_MHz": {"r²SCAN": -53.3, "LAK": -53.6, "HSE06": -53.7}, "principal_values_MHz": {"r²SCAN": [-43.9, -44.4, -71.6], "LAK": [-44.2, -44.4, -72.3], "HSE06": [-44.2, -44.9, -71.8]}}, {"nucleus": "⁶⁹Ga of atom 11", "neighbours": "O at 1.83, 1.84, 1.87 and 1.93 Å; nearest metal Zn at 3.07 Å", "from_the_defect_Å": 4.59, "in_the_perfect_film": "O at 1.82, 1.85, 1.86 and 1.92 Å; nearest metal Ga at 3.03 Å", "moved_from_there_Å": 0.04, "spin_in_s,_p_and_d": {"r²SCAN": "0.005 0.002 0.001", "LAK": "0.004 0.002 0.001", "HSE06": "0.004 0.003 0.001"}, "isotropic_coupling_MHz": {"r²SCAN": 94.7, "LAK": 84.5, "HSE06": 80.8}, "principal_values_MHz": {"r²SCAN": [92.0, 92.8, 99.1], "LAK": [81.7, 82.4, 89.4], "HSE06": [78.2, 78.8, 85.3]}}, {"nucleus": "⁶⁷Zn of atom 65", "neighbours": "O at 1.99, 2.03, 2.05, 2.12 and 2.21 Å; nearest metal Ga at 2.97 Å", "from_the_defect_Å": 4.72, "in_the_perfect_film": "O at 2.00, 2.03, 2.08, 2.09 and 2.13 Å; nearest metal Ga at 2.92 Å", "moved_from_there_Å": 0.06, "spin_in_s,_p_and_d": {"r²SCAN": "0.003 0.001 0.001", "LAK": "0.003 0.001 0.001", "HSE06": "0.003 0.001 0.001"}, "isotropic_coupling_MHz": {"r²SCAN": 15.7, "LAK": 14.6, "HSE06": 13.4}, "principal_values_MHz": {"r²SCAN": [15.2, 15.5, 16.4], "LAK": [14.1, 14.4, 15.4], "HSE06": [13.0, 13.2, 14.1]}}, {"nucleus": "⁶⁷Zn of atom 70", "neighbours": "O at 1.89, 1.99 and 2.00 Å; nearest metal Zn at 2.85 Å", "from_the_defect_Å": 2.96, "in_the_perfect_film": "O at 1.90, 1.91 and 1.94 Å; nearest metal Zn at 2.83 Å", "moved_from_there_Å": 1.45, "spin_in_s,_p_and_d": {"r²SCAN": "0.001 0.000 0.001", "LAK": "0.001 0.000 0.001", "HSE06": "0.001 0.000 0.001"}, "isotropic_coupling_MHz": {"r²SCAN": 3.7, "LAK": 2.4, "HSE06": 2.4}, "principal_values_MHz": {"r²SCAN": [3.4, 3.5, 4.3], "LAK": [2.0, 2.1, 3.0], "HSE06": [2.1, 2.1, 2.9]}}], "ESR_pattern's_standard_deviation_mT": {"whole": {"r²SCAN": 139.7, "LAK": 142.5, "HSE06": 143.9}, "without_the_nucleus_that_adds_most": {"r²SCAN": 3.9, "LAK": 3.5, "HSE06": 3.3}}, "run_times": ["r²SCAN single point with spin, and hyperfine couplings, in VASP (161 atoms): 1,669 s on 16 vCPUs (AMD EPYC).", "LAK single point with spin, and hyperfine couplings, in VASP (161 atoms): 1,612 s on 16 vCPUs (Intel Xeon).", "HSE06 single point with spin, and hyperfine couplings, in VASP (161 atoms): 3,300 s on 32 vCPUs (AMD EPYC)."]}